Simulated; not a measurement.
{"formula": "AgCu2PSe4", "space_group": "I-42m", "property": "point defect", "of": {"defect": "Zn on Cu's site"}, "method": {"name": "HSE06 supercell at one k-point, with the atoms held where r²SCAN left them after a search in PBEsol, and corrected for its size", "program": "VASP 6.6.1, with our DFT code for the band gap and the permittivities, and pydefect 0.10.1 for the correction", "known_error": "Twenty donors' levels were 0.13 eV from measured ones on average, but the eight deeper than 0.1 eV were 0.3 off and the worst 1.2."}, "notes": ["Only the nearest neighbours are listed, so longer bonds may be left out.", "A shallow level's depth isn't the hybrid's own, since the model takes its mass and permittivity from the study in r²SCAN.", "The remaining notes are on the crystal's structure and ground state.", "r²SCAN puts Cu's and Ag's filled d levels too high, so such a compound's gap is typically 0.6 to 1.1 eV too narrow, and can close."], "caution": "Some of these results are doubtful; see the notes after them.", "values": {"host_band_gap_eV": 1.25, "stable_charges": [1, 0], "further_charges_may_be_stable": true, "transition_levels": [{"charges": "+1/0", "above_valence_band_eV": 1.24, "below_conduction_band_eV": 0.01, "kind": "shallow donor"}]}, "structure": {"cell": {"a": 5.788, "c": 10.389}, "sites": [["Ag", "2a", 0, 0, 0], ["Cu", "4d", 0, 0.5, 0.25], ["P", "2b", 0, 0, 0.5], ["Se", "8i", 0.2214, 0.2214, 0.3693]], "relaxed_in": "r²SCAN", "starting_structure": "a calculated one from the Alexandria database"}, "ground_state": {"method": "r²SCAN", "program": "our DFT code", "energy_above_hull_meV_per_atom": 0, "magnetic_order": "none"}, "notes_on_the_results": {"notes": ["Charges from +1 to −1 were calculated, in a supercell of 48 atoms whose images lie 10.5 Å apart. There, at one mean-value k-point, away from Γ, VASP relaxed ten defect structures with PBEsol, and then, with r²SCAN, the best at each charge that the defect held. A relaxation stops, often at its first step in the second functional, once it is predicted to gain under 4 meV more in the first or 8 meV in the second, and that gain is counted. One that runs out of steps may have up to 50 meV left. The size correction (after Kumagai and Oba) uses a static permittivity of 12.1 to 12.3 by axis, from our DFT code's perturbation theory with r²SCAN. That functional gives this crystal a direct gap of only 0.53 eV, so the permittivity is a rough one, from a coarse k-mesh that avoids the points of high symmetry.", "VASP then ran HSE06 on three of the defect's structures and on the perfect cell, with the atoms held. Those are the states that were stable in r²SCAN or might become so, and the hybrid hasn't tested any other charge. The valence-band top is the perfect cell's highest level, moved by r²SCAN's step from its k-point to the true top, and the gap of 1.3 eV is HSE06's by our DFT code.", "As the Fermi level rises through the gap, the defect's charge goes from +1 to 0. (+1/0) is shallow: no deeper state of its electron was found, and a hydrogen-like model with a calculated band mass of 0.13 free-electron masses binds it by roughly 0.012 eV. No negative state was found to be stable in the gap (though the crossing (+1/−1) lies only 0.18 eV inside the conduction band).", "Counting from the valence-band top, the study from r²SCAN's energies, in the same gap, has (+1/0) shallow, about 0.012 eV from the conduction-band bottom by a hydrogen-like model.", "At a charge of +1, it has 4 Se at 2.48 Å, where Cu had 4 Se at 2.40 Å.", "At a charge of −1 the extra electrons spread widely from each of the search's usual starting structures that settled in PBEsol, whose conduction band lies too low. So four distorted starting structures were relaxed again at a k-point where that band lies 0.19 eV higher. The lowest structure that kept those electrons localised gave no such state back at the usual k-point, with its atoms held. A DX centre isn't ruled out."]}, "run_times": {"this_property": ["Our DFT code, r²SCAN single point (8 atoms, 75 k-points): 7 s on 4 vCPUs (AMD EPYC).", "Our DFT code, HSE06 single point with band energies (8 atoms, 5×5×5 k-mesh, bands at 4 k-points): 80 s on 16 vCPUs (AMD EPYC).", "Our DFT code, r²SCAN single point with band energies (8 atoms, 5×5×5 k-mesh, bands at 4 k-points): 10 s on 4 vCPUs (AMD EPYC).", "Our DFT code, r²SCAN DFPT permittivity and Born charges with their ground state (8 atoms, 75 k-points): 11 min on 4 vCPUs (AMD EPYC).", "Our DFT code, r²SCAN DFPT Γ-point phonons with their ground state (8 atoms, 75 k-points): 11 min on 16 vCPUs (AMD EPYC).", "pydefect, finite-size charge corrections, 12 runs: 2 to 3 s each on 4 vCPUs, summing to 26 s.", "Its runs, timed or not, include those on the perfect crystal, and the semilocal search for the defect's structures."]}}